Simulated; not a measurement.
{"formula": "MgPd6Sb", "space_group": "P4/mmm", "property": "relaxed structure and formation energy", "method": {"name": "r²SCAN", "program": "dft", "known_error": "On alloys and other crystals with few anions or none in our tests, it missed measured formation enthalpies by 0.05 eV per atom and volumes by 1.5% on average. Its competing phases and elements may have used any of our builds. Put on one zero, their energies agreed within 0.13 meV per atom in nine of ten, but about one magnetic run in fifty ended in another state."}, "notes": ["A learned potential took the relaxation's first steps, and DFT finished it. No distortion of lower symmetry was looked for, except any that an order of spins or orbitals brings, so the crystal may be unstable against one.", "The values with spin–orbit coupling rest on a further run, with no atom moved. All the others leave it out.", "The hull is built from a list of measured and predicted phases of these elements, in the same method. Most of those were relaxed by a learned potential and then loosely by DFT, which in a few left the potential's cell as it was.", "In our tests the cohesive energies of 22 transition metals missed by 0.4 eV per atom on average, and a compound carries its elements' errors in proportion.", "The states at the Fermi level are averaged over about 0.1 eV.", "A label such as Pd1 counts that element's sites, in the structure's order.", "The formation energy is relative to hcp Mg, fcc Pd (ferromagnetic in r²SCAN, unlike the real metal; the moments lower that metal by about 10 meV per Pd atom) and rhombohedral Sb.", "Our list of phases has no other structure of this formula, so none was compared."], "values": {"formation_energy_eV_per_atom": -0.452, "energy_above_hull_meV_per_atom": 2, "cohesive_energy_eV_per_atom": 4.06, "band_gap_eV": 0.0, "states_at_fermi_level_per_eV_per_atom": 0.54, "unenhanced_sommerfeld_coefficient_mJ_per_K2_per_mol_of_atoms": 1.26, "density_g_per_cm3": 10.39, "volume_Å3_per_atom": 15.68, "magnetic_order": "none", "formation_energy_with_spin_orbit_eV_per_atom": -0.446, "band_gap_with_spin_orbit_eV": 0.0, "states_at_fermi_level_with_spin_orbit_per_eV_per_atom": 0.54, "dimensions_of_bonding": 3, "is_polar": false, "nearest_neighbours_Å": {"Pd–Pd": 2.77, "Mg–Pd": 2.79, "Pd–Sb": 2.79}, "neighbours": {"Mg": "12 Pd (4 at 2.79 and 8 at 2.81 Å) [cuboctahedron]", "Pd1": "2 Mg at 2.79 Å, 2 Sb at 2.79 Å and 8 Pd at 2.82 Å [cuboctahedron]", "Pd2": "8 Pd (2 at 2.77, 2 at 2.80 and 4 at 2.82 Å), 2 Mg at 2.81 Å and 2 Sb at 2.83 Å [cuboctahedron]", "Sb": "12 Pd (4 at 2.79 and 8 at 2.83 Å) [cuboctahedron]"}, "shortest_distances_of_other_pairs_Å": {"Mg–Sb": 3.94}, "lowest_mixture_of_other_formulas": [{"formula": "MgPd5Sb", "space_group": "P4/mmm", "share_of_atoms": 0.583, "formation_energy_eV_per_atom": -0.508, "structure_is_by_analogy": true}, {"formula": "Pd5Sb", "space_group": "C2/m", "share_of_atoms": 0.25, "formation_energy_eV_per_atom": -0.315, "structure_is_by_analogy": true}, {"formula": "MgPd3", "space_group": "I4/mmm", "share_of_atoms": 0.167, "formation_energy_eV_per_atom": -0.471, "structure_is_from": "the Materials Project"}], "energy_above_that_mixture_meV_per_atom": 2}, "structure": {"cell": {"a": 5.577, "c": 4.031}, "sites": [["Mg", "1a", 0, 0, 0], ["Pd", "2f", 0, 0.5, 0], ["Pd", "4k", 0.2486, 0.2486, 0.5], ["Sb", "1c", 0.5, 0.5, 0]], "relaxed_in": "r²SCAN", "before_relaxation": {"source": "a calculated one from the Alexandria database", "space_group": "P4/mmm", "cell": {"a": 5.638, "c": 4.047}, "sites": [["Mg", "1a", 0, 0, 0], ["Pd", "2f", 0, 0.5, 0], ["Pd", "4k", 0.2485, 0.2485, 0.5], ["Sb", "1c", 0.5, 0.5, 0]]}}, "notes_on_the_results": {"notes": ["The relaxed crystal is itself among the listed phases, one from Alexandria.", "No lower state came from starting with parallel spins."]}, "run_times": {"relaxation_and_ground_state": ["The learned potential PET-MAD, first guess at the structure, which DFT may not use (8 atoms): 9 s on 4 vCPUs (Intel Xeon).", "r²SCAN single point (8 atoms, 72 k-points, spin-polarised): 9 s on 4 vCPUs (AMD EPYC).", "r²SCAN relaxation (8 atoms, 300 k-points, 4 steps): 13 s on 4 vCPUs (AMD EPYC).", "r²SCAN single point, 4 runs (8 atoms): from 7 s (250 k-points, light settings) to 12 s (686 k-points) on 4 vCPUs (AMD EPYC), summing to 39 s.", "r²SCAN single point with band energies (8 atoms, 350 k-points, bands at 165 k-points): 17 s on 4 vCPUs (AMD EPYC).", "r²SCAN single point with density of states (8 atoms, 224 k-points, 1,792-point k-mesh for the density of states): 17 s on 4 vCPUs (AMD EPYC).", "r²SCAN+SOC single point with density of states (8 atoms, 224 k-points, 1,792-point k-mesh for the density of states): 24 s on 16 vCPUs (AMD EPYC).", "Together these used 13 vCPU-minutes."]}}